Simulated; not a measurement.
{"material": "amorphous Si₅₈Sr₃₁Y₁₁ oxide", "family": "silicate, aluminate and oxynitride glasses", "design": {"Al": 0, "Mg": 0, "Sr": 31, "La": 0, "Y": 11, "Sc": 0, "Ta": 0, "Ti": 0, "nitrogen": 0}, "nominal_atomic_percent": {"Si": 22.01, "Sr": 11.77, "Y": 4.17, "O": 62.05}, "method": "A learned potential (a NEP fitted to r²SCAN) cooled 16 melts of about 399 atoms from 3802 K at 7 K/ps in LAMMPS. Anions were kept from pairing in the melts, and any percentage of N in the name is of the anions. The densities and neighbours are the potential's, at 300 K, over the 16 that stayed amorphous. The mean coordination counts the anions around a cation, which lie within 2.1 Å of Si, 3.3 Å of Sr and 3 Å of Y. The neighbours are counted in the same way. The rest are means over small cells, which the potential quenched faster. r²SCAN in the DFT code relaxed the atoms without spin, in a cell whose volume the potential had set, and HSE06 was run on the result. A gap lies between a cell's highest filled and lowest empty levels at Γ, so tail and defect states count. The formation energy is from the elements' crystals and O₂ and N₂ molecules, with no correction. The quench is many orders of magnitude faster than any real melt's, and the glass has no hydrogen or pores, so a deposited film may be denser or lighter. This composition may crystallise or unmix when it is really melted.", "check_against_measurements": {"summary": "This method's density was compared with 56 measurements on bulk silicate, aluminate and oxynitride glasses, of which 23 were new after the potential's last refit. It was 4% low on average and 11% low at worst, in the only glass with Ta, and a change between two glasses was off by 3.7% (root mean square). Only one glass had Ti, and every one with nitrogen also had Mg, Sr, Sc, Y or La. The number density is the same quantity over the known mean mass, so it has the same errors. No deposited film was compared, and nor was any gap, formation energy or coordination number.", "properties": {"density": {"bar": "met", "least_change_taken_as_resolved": "8%"}, "number density": {"bar": "met", "least_change_taken_as_resolved": "8%"}}}, "density_g_per_cm3": {"mean": 3.367, "standard_error": 0.011}, "atoms_per_nm3": {"mean": 67.312, "standard_error": 0.203}, "mean_coordination": {"mean": 5.18, "standard_error": 0.014}, "formation_energy_ev_per_atom": {"mean": -3.162, "standard_error": 0.008}, "r2scan_gap_ev": {"mean": 4.382, "standard_error": 0.081}, "hse06_gap_ev": {"mean": 5.441, "standard_error": 0.087}, "each_glass_density_g_per_cm3": [3.29, 3.421, 3.319, 3.375, 3.368, 3.354, 3.387, 3.354, 3.367, 3.382, 3.448, 3.323, 3.321, 3.354, 3.366, 3.443], "neighbours": {"Si": {"O": {"number": 4.0, "distance_angstrom": 1.636}}, "Sr": {"O": {"number": 6.999, "distance_angstrom": 2.683}}, "Y": {"O": {"number": 6.282, "distance_angstrom": 2.339}}}, "small_cells": {"asked": 6, "relaxed": 6, "with_hse06": 6, "whose_relaxation_ended_early": 0, "with_crystalline_order": 0}, "run_times": ["a learned potential's quench at 7 K/ps in LAMMPS, 4 melts to a run, 4 runs (398 to 403 atoms): 4,663 to 4,808 s each on 4 vCPUs (AMD EPYC).", "a learned potential's quench of 6 small cells in LAMMPS (79 atoms): 264 s on 4 vCPUs (AMD EPYC).", "r²SCAN relaxation, 6 runs (79 atoms): 22 to 67 s each on 16 vCPUs (AMD EPYC, Intel Xeon).", "r²SCAN single point, 6 runs (79 atoms): 6 to 10 s each on 16 vCPUs (AMD EPYC).", "HSE06 single point, 6 runs (79 atoms): 15 to 21 s each on 16 vCPUs (AMD EPYC)."]}